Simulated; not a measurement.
{"formula": "NiWO4", "space_group": "P2/c", "property": "the optical frequencies, with the atoms that move in each", "method": {"name": "lattice dynamics at Γ, starting from the crystal as relaxed in BEEF-vdW", "program": "VASP 6.6.1", "run_in": "BEEF-vdW", "as_run": ["VASP calculated the vibrations at Γ from displacements in BEEF-vdW, for the relaxed crystal, in its magnetic order."], "in_general": "The harmonic frequencies at the zone centre of the primitive cell are calculated in the ground state's own method and magnetic order, for a metal or an insulator. They leave out the longitudinal shift, anharmonicity and the rest of the zone, so they can't show that a crystal is stable. Against 15 or more crystals' measurements, r²SCAN's and HSE06's highest frequency was typically 2 or 3% off, more if soft. Our DFT code gives the force constants, or VASP the forces on displaced atoms, from which our own scripts take them. The scripts impose the crystal's symmetry and the acoustic sum rule, and find the modes."}, "notes": ["VASP calculated the vibrations at Γ from displacements in BEEF-vdW, for the relaxed crystal, in its magnetic order."], "values": {"lowest_optical_vibration_at_Γ_in_cm⁻¹": 88, "highest_vibration_at_Γ_without_the_longitudinal_shift_in_cm⁻¹": 824}, "structure": {"cell": {"a": 4.645, "b": 5.757, "c": 4.969, "beta": 89.98}, "sites": [["Ni", "2e", 0, 0.157, 0.25], ["W", "2f", 0.5, 0.6793, 0.25], ["O", "4g", 0.2426, 0.1237, 0.5963], ["O", "4g", 0.281, 0.3912, 0.0672]], "relaxed_in": "BEEF-vdW", "starting_structure": "a measured one from the Crystallography Open Database"}, "notes_on_the_results": {"notes": ["Optical vibrations at Γ in cm⁻¹, each with the element that has the largest share of its kinetic energy: 88 (87% W), 140 (68% W), 157 (54% Ni), 171 (49% Ni), 188 (63% Ni), 196 (66% Ni), 203 (79% Ni), 205 (73% Ni), 211 (70% O), 245 (78% O), 265 (79% O), 269 (41% Ni), 284 (76% O), 298 (98% O), 311 (84% O), 318 (94% O), 327 (98% O), 347 (98% O), 357 (91% O), 402 (99% O), 417 (97% O), 419 (100% O), 460 (97% O), 474 (99% O), 512 (100% O), 520 (88% O), 622 (97% O), 632 (97% O), 659 (97% O), 683 (90% O), 713 (92% O), 804 (99% O), 824 (97% O). In a polar crystal these are the transverse frequencies.", "Each element's frequency in cm⁻¹, if one of its atoms moved in every primitive cell, all in step, with the other atoms held, as a root mean square over sites and directions: Ni 199, W 231 and O 485. The root mean square of all the frequencies at Γ, with the three acoustic ones as zero, is 415 cm⁻¹."]}, "run_times": {"this_calculation": ["VASP, BEEF-vdW forces in one displaced cell for Γ phonons, 20 runs (24 atoms, 90 k-points, spin-polarised): 19 to 33 min each on 16 vCPUs, summing to 8.9 h."]}}